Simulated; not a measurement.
{"formula": "CeAgAs2", "space_group": "P4/nmm", "property": "magnetic moments under pressure", "method": {"name": "r²SCAN, from cells of slightly less and more volume with the shape and atoms relaxed, at 0 K", "program": "dft", "known_error": "In our tests of r²SCAN on three strongly magnetic metals, the net moment's fall with pressure was within 12% of the measured one in two of them, but three times too small in YFe₂, and in 29 crystals whose d ln m/d ln V was 1 or more, another meta-GGA found no magnetic order in half, and typically differed by a factor of two in the rest."}, "notes": ["The remaining notes are on the crystal's structure and ground state.", "A measured crystal that otherwise matches it is reported with a distortion to a lower symmetry, which the calculated one lacks.", "A real form can lie above another if it is made at high pressure or temperature. DFT can also misrank two forms, as r²SCAN puts rutile above anatase, and hcp Co above bcc.", "r²SCAN leaves the 4f electron of trivalent Ce at the Fermi level, which can make an insulator a metal. A partly filled 4f shell has several states in r²SCAN, and a calculation can end in one that is up to 0.1 eV per atom above the lowest.", "r²SCAN can give a metal moments that are too large, or that the real one lacks, and can choose the wrong order."], "caution": "Some of these results are doubtful; see the notes after them.", "structure": {"origin_choice": 2, "cell": {"a": 4.055, "c": 10.549}, "sites": [["Ce", "2c", 0.25, 0.25, 0.2748], ["Ag", "2a", 0.75, 0.25, 0], ["As", "2b", 0.75, 0.25, 0.5], ["As", "2c", 0.25, 0.25, 0.8211]], "relaxed_in": "r²SCAN", "starting_structure": "a calculated one from the Materials Project"}, "values": {"log_moment_slope_with_log_volume": 1.34, "hydrostatic_bulk_modulus_GPa": 79.8}, "ground_state": {"method": "r²SCAN", "program": "dft", "energy_above_hull_meV_per_atom": 6, "magnetic_order": "antiferromagnetic", "kind_of_order_is_decided_in_this_method": false}, "notes_on_the_results": {"notes": ["With 2% less and more volume (steps of 0.02 in ln V), and the shape and atoms relaxed, in the same magnetic order, the pressure changes by +1.66 and −1.53 GPa, which is a bulk modulus of 79.8 GPa. Each 1% of volume changes a by 0.25% and c by 0.50%.", "The integral of the spin density's size, which is 0.21 μB per atom, changes by −2.83% when squeezed and by +2.53% when stretched, so d ln m/d ln V is 1.34.", "Its elastic constants didn't settle whether the structure is mechanically stable, and these results are for it with its symmetry kept.", "The remaining notes are on the crystal's structure and ground state.", "The crystal lies 6 meV per atom above another structure of this formula, one from the Materials Project in space group Pmma.", "The magnetic order is undecided, since the states that were compared may fill their orbitals differently."]}, "run_times": {"this_property": ["r²SCAN relaxation in a fixed cell, 8 runs (16 atoms, 280 k-points, spin-polarised): from 4.8 min to 8.9 min (both of those: 3 steps) on 16 vCPUs (AMD EPYC), summing to 50 min."]}}